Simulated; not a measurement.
{"formula": "KCu4(PO4)3", "space_group": "P-1", "property": "effective masses", "method": {"name": "r²SCAN without spin–orbit coupling or phonons, as the bare bands' conductivity masses, averaged over each edge's carriers at 300 K", "program": "The DFT code and BoltzTraP2 26.3.1"}, "notes": ["A carrier's mass is the harmonic mean over directions.", "The distance to the next band is the least at one k-point, among the states within 0.1 eV of the edge.", "A density-of-states mass is that of one band with both spins which would hold as many carriers.", "The moments are held in their order, which a real crystal may have lost at 300 K. Another order, even of nearly the same energy, can halve or double a heavy mass.", "Values are capped at 50 mₑ. A heavier mass is only rough, and the interpolation's noise can make it far too light.", "Coordinates of k are in the reciprocal axes of the conventional cell.", "The remaining notes are on the crystal's structure and ground state.", "r²SCAN can choose the wrong magnetic order, or give one to a crystal that really has none."], "caution": "Some of these results are doubtful; see the notes after them.", "values": {"electron_mass_mₑ": "over 50", "electron_masses_by_direction_mₑ": {"at 8° from b": 27, "at 10° from a": "over 50", "normal to the ab plane": "over 50"}, "electron_density_of_states_mass_mₑ": 18, "effective_density_of_conduction_states_at_300_K_per_cm3": 1.9e+21, "conduction_bottom_at": "zone-boundary point k = (0.5, 0.5, −0.5)", "distance_to_the_next_conduction_band_of_its_spin_eV": 0.04, "distance_to_the_conduction_bottom_of_the_other_spin_eV": 0.0, "hole_mass_mₑ": 23, "hole_masses_by_direction_mₑ": {"at 21° from the normal to the ab plane": 16, "at 22° from a": 25, "at 15° from [1−11]": 37}, "hole_density_of_states_mass_mₑ": 12, "effective_density_of_valence_states_at_300_K_per_cm3": 1e+21, "valence_top_at": "near k = (−0.38, 0.05, 0.33)", "distance_to_the_next_valence_band_of_its_spin_eV": 0.0, "distance_to_the_valence_top_of_the_other_spin_eV": 0.13}, "structure": {"cell": {"a": 7.453, "b": 7.839, "c": 9.466, "alpha": 108.17, "beta": 113.16, "gamma": 92.29}, "sites": [["K", "2i", 0.1936, 0.3651, 0.175], ["Cu", "2i", 0.1943, 0.8797, 0.2153], ["Cu", "2i", 0.2377, 0.9683, 0.5801], ["Cu", "2i", 0.2357, 0.6009, 0.6017], ["Cu", "2i", 0.4748, 0.7086, 0.0503], ["P", "2i", 0.1173, 0.3534, 0.7512], ["P", "2i", 0.2012, 0.9504, 0.8881], ["P", "2i", 0.4742, 0.2476, 0.55], ["O", "2i", 0.008, 0.6505, 0.1553], ["O", "2i", 0.0155, 0.0349, 0.1546], ["O", "2i", 0.0492, 0.4825, 0.6524], ["O", "2i", 0.0959, 0.1603, 0.6333], ["O", "2i", 0.2248, 0.8499, 0.7272], ["O", "2i", 0.25, 0.825, 0.9929], ["O", "2i", 0.3188, 0.0681, 0.4483], ["O", "2i", 0.3374, 0.4381, 0.8751], ["O", "2i", 0.3415, 0.1348, 0.9815], ["O", "2i", 0.3743, 0.7583, 0.5271], ["O", "2i", 0.3786, 0.4124, 0.5465], ["O", "2i", 0.4141, 0.749, 0.2712]], "relaxed_in": "r²SCAN", "starting_structure": "a measured one from the Crystallography Open Database"}, "ground_state": {"method": "r²SCAN", "program": "dft", "energy_above_hull_meV_per_atom": 2, "magnetic_order": "ferrimagnetic"}, "notes_on_the_results": {"notes": ["Electrons, whose edge lies at the zone-boundary point k = (0.5, 0.5, −0.5): 27.3 mₑ at 8° from b, 64 at 10° from a and 160 normal to the ab plane, with a harmonic mean of 51. Their density-of-states mass, that of one band with both spins which would hold as many carriers as all their valleys do, is 17.6 mₑ. At the edge's own wavevector, the next band of its spin lies 0.08 eV higher. Among the states within 0.1 eV of the edge, that vertical distance falls to about 0.04 eV. The other spin's edge lies at about the same level.", "HSE06 puts the conduction bottom at zone-boundary point k = (0.5, 0, 0), so the electrons' masses may differ from these.", "HSE06 puts the valence top at Γ, so the holes' masses may differ from these.", "The gap of these bands, 1.31 eV, is well under HSE06's, 3.75, but HSE06 can overstate the gaps of such compounds, so either may be the nearer.", "A check of the slopes at some points suggests that the interpolation makes the holes about 10% too heavy.", "The remaining notes are on the crystal's structure and ground state.", "Its opposed Cu moments are equal, as in an antiferromagnet, and it counts as ferrimagnetic only because no symmetry relates their sites.", "Without a U, the gap in r²SCAN of a compound with moments on an open d shell can be several times too narrow."], "on_the_method": {"known_error": "We have no test on magnets or on bands as narrow as its electrons' and holes', whose masses depend strongly on the functional, and whose real carriers often hop as small polarons."}}, "run_times": {"this_property": ["r²SCAN single point with band energies, 8 runs (40 atoms, 96 k-points, spin-polarised): from 53 s (bands at 1 k-point) to 2.8 min (bands at 160 k-points) on 16 vCPUs (AMD EPYC), summing to 17 min.", "BoltzTraP2, band interpolation and Boltzmann transport (40 atoms, 23 bands, 338 irreducible k-points): 8 s on 4 vCPUs (AMD EPYC).", "Together these used 4.5 vCPU-hours."]}}